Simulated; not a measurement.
{"formula": "BaSrPdF6", "space_group": "Aea2", "property": "band gap under pressure", "method": {"name": "r²SCAN, from cells of slightly less and more volume with the shape and atoms relaxed, at 0 K", "program": "dft", "known_error": "In our tests of r²SCAN on nine mostly stiff crystals without moments, the gap's dE/d ln V was on average 1.0 eV from the measured one and its dE/dP 7 meV per GPa, though a soft crystal's error per GPa can be many times that."}, "notes": ["The remaining notes are on the crystal's structure and ground state.", "In our tests on compounds of Rh, Ir, Pd, Pt or Au with oxygen or a halogen, the gap in r²SCAN was typically 30 to 50% narrower than HSE06's, which may itself be too wide."], "caution": "Some of these results are doubtful; see the notes after them.", "structure": {"cell": {"a": 5.979, "b": 5.985, "c": 16.951}, "sites": [["Ba", "4a", 0, 0, 0], ["Sr", "4a", 0, 0, 0.3238], ["Pd", "4a", 0, 0, 0.6678], ["F", "8b", 0.1621, 0.1617, 0.5837], ["F", "8b", 0.165, 0.1646, 0.751], ["F", "8b", 0.2479, 0.2572, 0.4066]], "relaxed_in": "r²SCAN", "starting_structure": "a calculated one from the Materials Project"}, "values": {"gap_slope_with_pressure_meV_per_GPa": 8.8, "gap_slope_with_log_volume_eV": -0.57, "least_direct_gap_slope_with_log_volume_eV": -0.44, "hydrostatic_bulk_modulus_GPa": 64.9}, "ground_state": {"method": "r²SCAN", "program": "dft", "energy_above_hull_meV_per_atom": 14, "band_gap_eV": 2.1, "magnetic_order": "none"}, "notes_on_the_results": {"notes": ["With 2% less and more volume (steps of 0.02 in ln V), and the shape and atoms relaxed, the pressure changes by +1.36 and −1.23 GPa, which is a bulk modulus of 64.9 GPa. Each 1% of volume changes a by 0.40%, b by 0.40% and c by 0.20%.", "The r²SCAN gap changes by +11 meV when squeezed and by −11 meV when stretched, so dE/d ln V is −0.57 eV and dE/dP is 8.8 meV per GPa.", "The least direct gap changes by +9 meV when squeezed and by −9 meV when stretched, so its dE/d ln V is −0.44 eV and its dE/dP is 6.9 meV per GPa.", "A slope of under 1 eV in the volume is within the method's error, so even its sign is unsure."]}, "run_times": {"this_property": ["r²SCAN relaxation in a fixed cell, 6 runs (18 atoms, 160 k-points): from 22 s (3 steps) to 40 s (4 steps) on 16 vCPUs (AMD EPYC), summing to 2.8 min.", "r²SCAN single point with band energies, 3 runs (18 atoms, 36 k-points, bands at 53 k-points): 13 to 16 s each on 16 vCPUs (AMD EPYC), summing to 44 s.", "Together these used 57 vCPU-minutes."]}}